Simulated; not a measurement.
{"series": "Ions by the loss of SiH3 from Zn(SiH3)X, in the gas", "what_changes": "the ligand X", "about": "These values are gathered from the members' own records, and the series may have further members that aren't given here. A pair of members is compared in the methods that have both. The methods disagree on it if two put it in opposite orders, each by more than any stated margin, and it's otherwise too close to tell if one is within that margin. Signs are counted likewise. A percentage is null where the mean size is within the margin. Agreement between methods doesn't show that they're right.", "quantities": [{"quantity": "the threshold at 0 K of dissociative attachment, with the electron on what is lost, in eV", "methods_and_checks": ["A threshold is the least energy that an electron has to bring for the parts at rest, with no barrier or resonance calculated, and a negative one means that the step gives out energy. Single points in PySCF, in a triple-zeta basis with diffuse functions (quadruple zeta for CCSD(T)), on ωB97X-D3(BJ) structures, with a shared spin–orbit shift and, unless the value is vertical, zero-point energy. A member may never have been made. Each ion has the lowest form that any start reached. Other isomers weren't searched for, and may lie lower. Thresholds of attachment aren't checked against measurements."], "members": [{"member": "e⁻ + ZnH(SiH3) → ZnH + SiH3⁻ (X = H)", "ωB97M-V": 1.53, "PBE0-D3(BJ)": 1.53, "r²SCAN-D4": 1.49, "B2GP-PLYP-D3(BJ)": 1.65, "CCSD(T)": 1.62}, {"member": "e⁻ + ZnMe(SiH3) → ZnMe + SiH3⁻ (X = Me)", "ωB97M-V": 1.58, "PBE0-D3(BJ)": 1.57, "r²SCAN-D4": 1.55, "B2GP-PLYP-D3(BJ)": 1.68, "CCSD(T)": 1.65}, {"member": "e⁻ + Zn(SiH3)2 → Zn(SiH3) + SiH3⁻ (X = SiH3, silyl)", "ωB97M-V": 1.44, "PBE0-D3(BJ)": 1.43, "r²SCAN-D4": 1.42, "B2GP-PLYP-D3(BJ)": 1.54, "CCSD(T)": 1.52}], "agreement": {"margin": 0.05, "all methods": {"on_each_member's_sign": {"agree": 3, "disagree": 0}, "on_each_pair's_order": {"agree": 2, "disagree": 0, "too_close_to_tell": 1}}, "PBE0-D3(BJ) against ωB97M-V": {"on_each_member's_sign": {"agree": 3, "disagree": 0}, "on_each_pair's_order": {"agree": 2, "disagree": 0, "too_close_to_tell": 1}, "mean_difference": -0.00667, "mean_absolute_difference_as_percent_of_the_mean_size": 0.4, "mean_absolute_difference_in_changes_between_members_as_percent_of_their_mean_size": 7.1}, "r²SCAN-D4 against ωB97M-V": {"on_each_member's_sign": {"agree": 3, "disagree": 0}, "on_each_pair's_order": {"agree": 2, "disagree": 0, "too_close_to_tell": 1}, "mean_difference": -0.03, "mean_absolute_difference_as_percent_of_the_mean_size": 2.0, "mean_absolute_difference_in_changes_between_members_as_percent_of_their_mean_size": 14.3}, "B2GP-PLYP-D3(BJ) against ωB97M-V": {"on_each_member's_sign": {"agree": 3, "disagree": 0}, "on_each_pair's_order": {"agree": 2, "disagree": 0, "too_close_to_tell": 1}, "mean_difference": 0.107, "mean_absolute_difference_as_percent_of_the_mean_size": 7.0, "mean_absolute_difference_in_changes_between_members_as_percent_of_their_mean_size": 14.3}, "CCSD(T) against ωB97M-V": {"on_each_member's_sign": {"agree": 3, "disagree": 0}, "on_each_pair's_order": {"agree": 2, "disagree": 0, "too_close_to_tell": 1}, "mean_difference": 0.08, "mean_absolute_difference_as_percent_of_the_mean_size": 5.3, "mean_absolute_difference_in_changes_between_members_as_percent_of_their_mean_size": 14.3}}}, {"quantity": "the threshold at 0 K of dissociative ionisation, in eV", "methods_and_checks": ["A threshold is the least energy that an electron has to bring for the parts at rest, with no barrier or resonance calculated, and a negative one means that the step gives out energy. Single points in PySCF, in a triple-zeta basis with diffuse functions (quadruple zeta for CCSD(T)), on ωB97X-D3(BJ) structures, with a shared spin–orbit shift and, unless the value is vertical, zero-point energy. A member may never have been made. Each ion has the lowest form that any start reached. Other isomers weren't searched for, and may lie lower. The check that follows covers only the members that are marked as within it. On 16 measured thresholds of dissociative ionisation (of halomethanes, three hydrides and three carbonyls), ωB97M-V is off by a mean of 0.25 eV (2.1%), which passes the limit of 3% that was set beforehand, as do its trends."], "members": [{"member": "e⁻ + ZnH(SiH3) → ZnH⁺ + SiH3 + 2 e⁻ (X = H)", "ωB97M-V": 10.8, "PBE0-D3(BJ)": 10.77, "r²SCAN-D4": 10.87, "B2GP-PLYP-D3(BJ)": 10.76, "CCSD(T)": 10.8}, {"member": "e⁻ + ZnMe(SiH3) → ZnMe⁺ + SiH3 + 2 e⁻ (X = Me)", "ωB97M-V": 10.28, "PBE0-D3(BJ)": 10.19, "r²SCAN-D4": 10.26, "B2GP-PLYP-D3(BJ)": 10.16, "CCSD(T)": 10.26}, {"member": "e⁻ + Zn(SiH3)2 → Zn(SiH3)⁺ + SiH3 + 2 e⁻ (X = SiH3, silyl)", "ωB97M-V": 9.68, "PBE0-D3(BJ)": 9.65, "r²SCAN-D4": 9.73, "B2GP-PLYP-D3(BJ)": 9.56, "CCSD(T)": 9.72}], "agreement": {"margin": 0.05, "all methods": {"on_each_member's_sign": {"agree": 3, "disagree": 0}, "on_each_pair's_order": {"agree": 3, "disagree": 0}}, "PBE0-D3(BJ) against ωB97M-V": {"on_each_member's_sign": {"agree": 3, "disagree": 0}, "on_each_pair's_order": {"agree": 3, "disagree": 0}, "mean_difference": -0.05, "mean_absolute_difference_as_percent_of_the_mean_size": 0.5, "mean_absolute_difference_in_changes_between_members_as_percent_of_their_mean_size": 5.4}, "r²SCAN-D4 against ωB97M-V": {"on_each_member's_sign": {"agree": 3, "disagree": 0}, "on_each_pair's_order": {"agree": 3, "disagree": 0}, "mean_difference": 0.0333, "mean_absolute_difference_as_percent_of_the_mean_size": 0.5, "mean_absolute_difference_in_changes_between_members_as_percent_of_their_mean_size": 8.0}, "B2GP-PLYP-D3(BJ) against ωB97M-V": {"on_each_member's_sign": {"agree": 3, "disagree": 0}, "on_each_pair's_order": {"agree": 3, "disagree": 0}, "mean_difference": -0.0933, "mean_absolute_difference_as_percent_of_the_mean_size": 0.9, "mean_absolute_difference_in_changes_between_members_as_percent_of_their_mean_size": 7.1}, "CCSD(T) against ωB97M-V": {"on_each_member's_sign": {"agree": 3, "disagree": 0}, "on_each_pair's_order": {"agree": 3, "disagree": 0}, "mean_difference": 0.00667, "mean_absolute_difference_as_percent_of_the_mean_size": 0.2, "mean_absolute_difference_in_changes_between_members_as_percent_of_their_mean_size": 5.4}}}, {"quantity": "the threshold at 0 K of dissociative attachment, with the electron on what remains, in eV", "methods_and_checks": ["A threshold is the least energy that an electron has to bring for the parts at rest, with no barrier or resonance calculated, and a negative one means that the step gives out energy. Single points in PySCF, in a triple-zeta basis with diffuse functions (quadruple zeta for CCSD(T)), on ωB97X-D3(BJ) structures, with a shared spin–orbit shift and, unless the value is vertical, zero-point energy. A member may never have been made. Each ion has the lowest form that any start reached. Other isomers weren't searched for, and may lie lower. Thresholds of attachment aren't checked against measurements."], "members": [{"member": "e⁻ + ZnH(SiH3) → ZnH⁻ + SiH3 (X = H)", "ωB97M-V": 2.16, "PBE0-D3(BJ)": 2.08, "r²SCAN-D4": 2.03, "B2GP-PLYP-D3(BJ)": 2.17, "CCSD(T)": 2.14}, {"member": "e⁻ + ZnMe(SiH3) → ZnMe⁻ + SiH3 (X = Me)", "ωB97M-V": 2.22, "PBE0-D3(BJ)": 2.14, "r²SCAN-D4": 2.09, "B2GP-PLYP-D3(BJ)": 2.16, "CCSD(T)": 2.17}, {"member": "e⁻ + Zn(SiH3)2 → Zn(SiH3)⁻ + SiH3 (X = SiH3, silyl)", "ωB97M-V": 1.58, "PBE0-D3(BJ)": 1.5, "r²SCAN-D4": 1.48, "B2GP-PLYP-D3(BJ)": 1.57, "CCSD(T)": 1.57}], "agreement": {"margin": 0.05, "all methods": {"on_each_member's_sign": {"agree": 3, "disagree": 0}, "on_each_pair's_order": {"agree": 2, "disagree": 0, "too_close_to_tell": 1}}, "PBE0-D3(BJ) against ωB97M-V": {"on_each_member's_sign": {"agree": 3, "disagree": 0}, "on_each_pair's_order": {"agree": 3, "disagree": 0}, "mean_difference": -0.08, "mean_absolute_difference_as_percent_of_the_mean_size": 4.0, "mean_absolute_difference_in_changes_between_members_as_percent_of_their_mean_size": 0.0}, "r²SCAN-D4 against ωB97M-V": {"on_each_member's_sign": {"agree": 3, "disagree": 0}, "on_each_pair's_order": {"agree": 3, "disagree": 0}, "mean_difference": -0.12, "mean_absolute_difference_as_percent_of_the_mean_size": 6.0, "mean_absolute_difference_in_changes_between_members_as_percent_of_their_mean_size": 4.7}, "B2GP-PLYP-D3(BJ) against ωB97M-V": {"on_each_member's_sign": {"agree": 3, "disagree": 0}, "on_each_pair's_order": {"agree": 2, "disagree": 0, "too_close_to_tell": 1}, "mean_difference": -0.02, "mean_absolute_difference_as_percent_of_the_mean_size": 1.3, "mean_absolute_difference_in_changes_between_members_as_percent_of_their_mean_size": 10.9}, "CCSD(T) against ωB97M-V": {"on_each_member's_sign": {"agree": 3, "disagree": 0}, "on_each_pair's_order": {"agree": 2, "disagree": 0, "too_close_to_tell": 1}, "mean_difference": -0.0267, "mean_absolute_difference_as_percent_of_the_mean_size": 1.3, "mean_absolute_difference_in_changes_between_members_as_percent_of_their_mean_size": 6.3}}}]}